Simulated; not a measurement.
{"formula": "BaIn2Sb4", "space_group": "Pnma", "property": "Mössbauer parameters", "of": {"nucleus": "121Sb"}, "method": {"name": "r²SCAN+rVV10", "program": "dft", "known_error": "In our tests its isomer shifts missed 16 measured ones by 0.5 mm/s on average, and its quadrupole couplings missed 83 measured ones of various elements, three of them Sb's, by 10% in the median."}, "notes": ["The parameters are for atoms at rest. Velocities are for the γ ray of 37.13 keV. The coupling is eQVzz, for the ground level's tabulated quadrupole moment Q of −543 mb (Stone, IAEA, INDC(NDS)-0833, 2021). A site's number counts its element's sites in the structure's order.", "The isomer shift is against InSb, from the density at the nucleus by a straight line that is fitted to the measured shifts of 16 sites. In our tests that line put InSb itself at +0.47 mm/s, and not at zero. How well it ranks similar crystals hasn't been tested.", "Spin–orbit coupling is left out, which can move the gradients at and beside In and Sb. In our tests it moved some heavy elements' by next to nothing, and Bi's in Bi₂Se₃ by over half."], "caution": "The crystal's structure or ground state is in some doubt; see the notes after the results.", "values": {"sites": {"Sb1": {"isomer_shift_mm_per_s": -2.91, "quadrupole_coupling_mm_per_s": 16.42, "Vzz_1e21_V_per_m2": -37.5, "asymmetry": 0.06, "Vzz_axis": "at 18° to its shortest bond (to In)"}, "Sb2": {"isomer_shift_mm_per_s": -0.36, "quadrupole_coupling_mm_per_s": 6.98, "Vzz_1e21_V_per_m2": -15.9, "asymmetry": 0.8, "Vzz_axis": "at 40° to its shortest bond (to In)"}, "Sb3": {"isomer_shift_mm_per_s": -0.23, "quadrupole_coupling_mm_per_s": -2.67, "Vzz_1e21_V_per_m2": 6.09, "asymmetry": 0.66, "Vzz_axis": "along b"}, "Sb4": {"isomer_shift_mm_per_s": 0.29, "quadrupole_coupling_mm_per_s": 3.79, "Vzz_1e21_V_per_m2": -8.66, "asymmetry": 0.35, "Vzz_axis": "at 53° to its shortest bond (to In)"}}, "mean_isomer_shift_mm_per_s": -0.81}, "structure": {"cell": {"a": 10.237, "b": 4.537, "c": 19.633}, "sites": [["Ba", "4c", 0.2503, 0.25, 0.0452], ["In", "4c", 0.351, 0.25, 0.3638], ["In", "4c", 0.3762, 0.25, 0.7297], ["Sb", "4c", 0.0224, 0.25, 0.6425], ["Sb", "4c", 0.1037, 0.25, 0.4288], ["Sb", "4c", 0.2951, 0.25, 0.2245], ["Sb", "4c", 0.4988, 0.25, 0.5977]], "relaxed_in": "r²SCAN+rVV10", "starting_structure": "a calculated one from the Materials Project"}, "ground_state": {"method": "r²SCAN+rVV10", "program": "dft", "energy_above_hull_meV_per_atom": 1, "magnetic_order": "none"}, "notes_on_the_results": {"notes": ["By Löwdin's projections, Sb1's valence shell holds 1.72 s and 3.12 p electrons, of which the p orbital along the axis of Vzz holds 1.28 electrons, and the two across it 0.92 each on average; Sb2's valence shell holds 1.59 s and 3.54 p electrons, of which the p orbital along the axis of Vzz holds 1.30 electrons, and the two across it 1.12 each on average; Sb4's valence shell holds 1.51 s and 3.68 p electrons, of which the p orbital along the axis of Vzz holds 1.30 electrons, and the two across it 1.19 each on average. These counts move charge from anions to cations, so they compare only between sites with like neighbours, and to about 0.03 electron. In our tests such counts followed large changes of a gradient, but not always those of about 10%. In a few test crystals an s electron was worth about −19 mm/s of shift, and a p electron +1.", "The remaining notes are on the crystal's structure and ground state.", "In r²SCAN+rVV10, a gap as narrow as this crystal's is often half the real one, or less."]}, "run_times": {"this_property": ["r²SCAN+rVV10 single point with electric field gradients (28 atoms, 42 k-points): 26 s on 16 vCPUs (AMD EPYC).", "r²SCAN+rVV10 single point (28 atoms, 42 k-points): 45 s on 16 vCPUs (AMD EPYC).", "Together these used 19 vCPU-minutes."]}}